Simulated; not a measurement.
{"formula": "Sr2InGeSe5", "space_group": "Cmc2_1", "property": "relaxed structure and formation energy", "method": {"name": "r²SCAN+rVV10", "program": "dft"}, "notes": ["A learned potential took the relaxation's first steps, and DFT finished it. No distortion of lower symmetry was looked for, except any that an order of spins or orbitals brings, so the crystal may be unstable against one.", "The hull is built from a list of measured and predicted phases of these elements, in the same method. Most of those were relaxed by a learned potential and then loosely by DFT, which in a few left the potential's cell as it was.", "The states at the Fermi level are averaged over about 0.1 eV.", "A label such as Sr1 counts that element's sites, in the structure's order.", "Our list of phases has no other structure of this formula, so none was compared."], "structure": {"cell": {"a": 4.311, "b": 18.136, "c": 12.173}, "sites": [["Sr", "4a", 0, 0.1175, 0], ["Sr", "4a", 0, 0.1217, 0.3676], ["In", "4a", 0, 0.214, 0.6555], ["Ge", "4a", 0, 0.4366, 0.2402], ["Se", "4a", 0, 0.0468, 0.6479], ["Se", "4a", 0, 0.2912, 0.0111], ["Se", "4a", 0, 0.3112, 0.3133], ["Se", "4a", 0, 0.3577, 0.681], ["Se", "4a", 0, 0.4986, 0.4125]], "relaxed_in": "r²SCAN+rVV10", "before_relaxation": {"source": "a calculated one from the Alexandria database", "space_group": "Cmc2_1", "cell": {"a": 4.323, "b": 18.675, "c": 12.315}, "sites": [["Sr", "4a", 0, 0.1173, 0], ["Sr", "4a", 0, 0.1195, 0.3681], ["In", "4a", 0, 0.2165, 0.6526], ["Ge", "4a", 0, 0.4354, 0.2354], ["Se", "4a", 0, 0.0466, 0.6405], ["Se", "4a", 0, 0.2885, 0.0054], ["Se", "4a", 0, 0.3129, 0.31], ["Se", "4a", 0, 0.3579, 0.681], ["Se", "4a", 0, 0.4967, 0.4081]]}}, "values": {"formation_energy_eV_per_atom": -1.314, "energy_above_hull_meV_per_atom": 46, "cohesive_energy_eV_per_atom": 3.99, "band_gap_eV": 0.0, "states_at_fermi_level_per_eV_per_atom": 0.07, "unenhanced_sommerfeld_coefficient_mJ_per_K2_per_mol_of_atoms": 0.17, "density_g_per_cm3": 5.29, "volume_Å3_per_atom": 26.43, "magnetic_order": "none", "dimensions_of_bonding": 3, "is_polar": true, "nearest_neighbours_Å": {"Ge–Se": 2.38, "In–Se": 2.62, "Sr–Se": 3.12}, "neighbours": {"Sr1 and Sr2": "8 Se at 3.12 to 3.67 Å [more Se from 4.06 Å]", "In": "6 Se at 2.62 to 3.03 Å [InSe₆ octahedron, uneven bonds, angles 81 to 102°]", "Ge": "4 Se (1 at 2.38, 1 at 2.44 and 2 at 2.45 Å) [GeSe₄ tetrahedron, angles 97 to 123°]", "Se1": "2 Ge at 2.45 Å (123° apart), 1 In at 3.03 Å and 2 Sr at 3.48 and 3.67 Å", "Se2": "2 In at 2.78 Å (102° apart) and 3 Sr (1 at 3.15 and 2 at 3.19 Å)", "Se3": "1 Ge at 2.44 Å, 2 In at 2.92 Å and 3 Sr (2 at 3.39 and 1 at 3.50 Å)", "Se4": "1 In at 2.62 Å and 4 Sr (2 at 3.12 and 2 at 3.15 Å)", "Se5": "1 Ge at 2.38 Å and 4 Sr (2 at 3.15 and 2 at 3.20 Å)"}, "shortest_distances_of_other_pairs_Å": {"In–Ge": 3.63, "Sr–In": 3.88, "Sr–Ge": 3.95}, "lowest_mixture_of_other_formulas": [{"formula": "Sr2Ge2Se5", "space_group": "P2_1/c", "share_of_atoms": 0.5, "formation_energy_eV_per_atom": -1.252, "structure_is_from": "the Materials Project"}, {"formula": "SrIn2Se4", "space_group": "Fddd", "share_of_atoms": 0.389, "formation_energy_eV_per_atom": -1.206, "structure_is_from": "the Materials Project"}, {"formula": "SrSe", "space_group": "Fm-3m", "share_of_atoms": 0.111, "formation_energy_eV_per_atom": -2.388, "structure_is_from": "the Materials Project"}], "energy_above_that_mixture_meV_per_atom": 46}, "notes_on_the_results": {"notes": ["Through its 8 Se, Sr1 shares faces with 3 Sr, edges with 3 Sr, 3 In and 2 Ge, and corners with 4 Sr, 3 In and 2 Ge. Through its 8 Se, Sr2 shares faces with 3 Sr and 1 In, edges with 3 Sr and 2 In, and corners with 4 Sr, 2 In and 5 Ge. Through its 6 Se, In shares a face with 1 Sr, edges with 5 Sr, 2 In and 2 Ge, and corners with 5 Sr. Through its 4 Se, Ge shares edges with 2 Sr and 2 In, and corners with 7 Sr and 2 Ge (Ge–Se–Ge 123°).", "The formation energy is relative to fcc Sr (ferromagnetic in r²SCAN+rVV10, unlike the real metal; the moments lower that metal by about 8 meV per Sr atom), fcc In, diamond Ge and trigonal Se.", "No moments survive from a start with parallel spins."], "on_the_method": {"known_error": "On compounds with a large volume per atom in our tests, it missed measured formation enthalpies by 0.06 eV per atom and volumes by 1.7% on average. Its competing phases and elements may have used any of our builds. Put on one zero, their energies agreed within 0.13 meV per atom in nine of ten, but about one magnetic run in fifty ended in another state."}}, "run_times": {"relaxation_and_ground_state": ["The learned potential PET-MAD, first guess at the structure, which DFT may not use (18 atoms): 15 s on 4 vCPUs (AMD EPYC).", "r²SCAN+rVV10 single point (18 atoms, 20 k-points, spin-polarised): 32 s on 4 vCPUs (AMD EPYC).", "r²SCAN+rVV10 single point, 3 runs (18 atoms): from 12 s (80 k-points, light settings) to 26 s (180 k-points) on 16 vCPUs (AMD EPYC), summing to 59 s.", "r²SCAN+rVV10 relaxation, 2 runs (18 atoms, 6 steps): 34 s (80 k-points) and 61 s (180 k-points) on 16 vCPUs (AMD EPYC).", "r²SCAN+rVV10 single point with band energies (18 atoms, 120 k-points, bands at 118 k-points): 57 s on 16 vCPUs (AMD EPYC).", "Together these used 59 vCPU-minutes."]}}